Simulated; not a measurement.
{"formula": "Cs5CdNi4F15", "space_group": "P6_3/mmc", "property": "Bader charges", "method": {"name": "r²SCAN+U (U = 2.4 eV on Ni), with Bader's analysis of the density", "program": "our DFT code", "known_error": "In our tests on over 100 crystals, our DFT code's and VASP's mean charges of an element differed by 0.01 e in the median, and by about 0.3 e at most, in perchlorates, where our DFT code's match a calculation with all the electrons."}, "notes": ["A Bader charge is not an oxidation state: in a salt it's usually smaller, and in an alloy it also counts how the atoms share the space.", "Our own script averages the atoms' charges, and gives any maximum of the density on a bond between two like atoms of a non-metal or metalloid to those atoms.", "The remaining notes are on the crystal's structure and ground state.", "In our tests on five chlorides and bromides, the gap in r²SCAN with a U was up to 1.5 eV too narrow. We have tested no fluoride, whose gap may be several eV too narrow.", "r²SCAN+U can choose the wrong magnetic order, or give one to a crystal that really has none."], "structure": {"cell": {"a": 6.214, "c": 25.199}, "sites": [["Cs", "2c", "1/3", "2/3", 0.25], ["Cs", "4e", 0, 0, 0.1543], ["Cs", "4f", "1/3", "2/3", 0.0569], ["Cd", "2a", 0, 0, 0], ["Ni", "4f", "1/3", "2/3", 0.5912], ["Ni", "4f", "1/3", "2/3", 0.6974], ["F", "6h", 0.809, 0.618, 0.25], ["F", "12k", 0.1743, 0.3486, 0.5494], ["F", "12k", 0.4749, 0.9498, 0.6461]], "relaxed_in": "r²SCAN+U (U = 2.4 eV on Ni)", "starting_structure": "a calculated one from the Materials Cloud three-dimensional crystals database, as copied in the data set Massive Atomic Diversity"}, "values": {"mean_charges_e": {"Cs": 0.93, "Cd": 1.51, "Ni": 1.46, "F": -0.8}, "mean_basin_volumes_Å3": {"Cs": 32.0, "Cd": 14.1, "Ni": 8.8, "F": 14.1}}, "ground_state": {"method": "r²SCAN+U", "program": "our DFT code", "energy_above_hull_meV_per_atom": 1, "magnetic_order": "antiferromagnetic"}, "run_times": {"this_property": ["Our DFT code, r²SCAN+U single point with Bader charges (50 atoms, 72 k-points, spin-polarised): 3.3 min on 16 vCPUs (AMD EPYC)."]}}